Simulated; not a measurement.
{"formula": "LaAl", "space_group": "Cmcm", "property": "relaxed structure and ground state", "method": {"name": "MS2", "program": "VASP 6.6.1", "in_general": "The crystal is relaxed with density functional theory in VASP, a plane-wave PAW code, using MS2, a meta-GGA functional, with spin. DFT starts from a learned potential's guess (PET-MAD or PET-OMat) where that lies near the starting structure, and from the starting structure too where the guess goes far. A few collinear magnetic orders are tried wherever a moment survives, and the relaxation keeps the starting symmetry unless such an order lowers it. All this is at 0 K, for perfectly ordered crystals, without zero-point energy, spin–orbit coupling, a Hubbard U or long-range dispersion forces. VASP gives the energies, forces and stresses, and our own optimiser moves the atoms and the cell, with the stress corrected for the finite cutoff. In our tests, runs on one structure settled in states up to 0.17 eV per atom apart, and volumes were up to 8% too small."}, "values": {"volume_Å3_per_atom": 25.95, "density_g_per_cm3": 5.31, "formation_energy_eV_per_atom": -0.441, "band_gap_eV": 0.0, "magnetic_order": "none"}, "structure": {"cell": {"a": 9.411, "b": 7.714, "c": 5.719}, "sites": [["La", "8g", 0.1775, 0.3339, 0.25], ["Al", "4a", 0, 0, 0], ["Al", "4c", 0, 0.696, 0.25]], "relaxed_in": "MS2", "starting_structure": "a calculated one from the Materials Project", "before_relaxation": {"space_group": "Cmcm", "cell": {"a": 9.471, "b": 7.795, "c": 5.742}, "sites": [["La", "8g", 0.1774, 0.3357, 0.25], ["Al", "4a", 0, 0, 0], ["Al", "4c", 0, 0.6983, 0.25]]}}, "notes_on_the_results": {"notes": ["Relaxed LaAl: space group Cmcm, 8 atoms in the primitive cell, 25.95 Å³ per atom, 5.31 g/cm³", "Neighbours: La has 8 Al at 3.22 to 3.59 Å and 5 La (1 at 3.34, 2 at 3.42 and 2 at 3.84 Å). Al1 has 4 Al (2 at 2.75 and 2 at 2.86 Å) and 8 La (4 at 3.39 and 4 at 3.59 Å) [icosahedron]. Al2 has 2 Al at 2.75 Å (63° apart) and 8 La (2 at 3.22, 2 at 3.25 and 4 at 3.32 Å).", "Formation energy: −0.441 eV per atom, from double hcp La (space group P6_3/mmc) and fcc Al (space group Fm-3m).", "Magnetism: no moments. No lower state came from starting with parallel spins.", "Band gap (MS2): none, so it is a metal. The density of states at the Fermi level, averaged over about 0.1 eV, is 0.37 per eV per atom."]}, "run_times": {"this_calculation": ["VASP, MS2 single point, 4 runs (8 atoms): from 89 s (120 k-points, light settings) to 5.0 min (120 k-points, spin-polarised, light settings) on 4 vCPUs, summing to 12 min.", "The learned potential PET-OMat, finite-difference Hessian to precondition DFT's relaxation, 2 runs (8 atoms): 9 to 10 s each on 4 vCPUs (AMD EPYC).", "VASP, MS2 relaxation, 2 runs (8 atoms, 4 steps): 5.3 min (240 k-points) and 7.9 min (96 k-points) on 16 vCPUs.", "VASP, MS2 single point with band energies (8 atoms, 200 k-points, bands at 118 k-points): 4.7 min on 16 vCPUs (Intel Xeon).", "Together these used 5.6 vCPU-hours."]}}